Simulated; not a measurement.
{"material": "PdAs₂ on SiGe(001)", "family": "metallic compounds on silicon and germanium", "design": {"semiconductor": "SiGe", "face": "(001)", "contact": "PdAs2"}, "name": "PdAs₂ on SiGe(001)", "semiconductor": "SiGe", "semiconductor_face": "(001)", "contact": "PdAs2", "contact_structure": "relaxed from COD 9012346", "contact_space_group": "Pa-3", "spin": "none, so any magnetic order is left out", "terminating_element": null, "segregated_element": null, "method": "Periodic cells of alternating semiconductor and contact, each with two interfaces and its own orientation of the contact, which takes the strain. The learned potential PET-MAD chose each cell's endings and arrangement. Our DFT code then relaxed all but the semiconductor's middle in r²SCAN (PAW, 480 eV). A barrier joins r²SCAN's Fermi level to the bulk's HSE06 band edges through the electrostatic potential in that middle, with spin–orbit coupling in the valence edge. It and the interface energy are means of the cell's two interfaces. The interface energy is against the bulk semiconductor and the strained contact, whose strain energy is the learned potential's, at the chemical potentials given, which are in the middle of any range that is left free, and against the pure element for any added atoms. That with no reservoir has each cell at the potentials that favour it least, of those that the two crystals allow. A relaxation has settled once its forces are under 0.12 eV/Å and the next step promises under 0.03 eV, or once they are under 0.35 eV/Å and two steps have gained under 0.03 eV.", "check_against_measurements": {"summary": "This method failed its comparison with measurements on such contacts. Against published barriers of 12 compound contacts on Si and Ge, half of them sputtered nitrides and most with one reading, it was 0.30 eV off (root mean square). The difference between two contacts was 0.36 eV off, which is worse than the 0.26 eV of predicting none, and had the right sign in only 7 of 18 pairs that differ by 0.2 eV or more. Three of the nitrides, including the worst miss, had an amorphous layer at the interface, which the calculation lacks, but it fails without them too. SiGe and interface energies are unchecked. So these values are this method's, and aren't known to be a real contact's.", "properties": {}}, "notes": ["with one cell, the barrier is that of the arrangement found, and another search could give a different one", "arsenic's chemical potential is against its layers as r²SCAN relaxed them, which lie much further apart than in grey arsenic", "every interface is clean and at 0 K; the search lets the outer 3 to 4 Å of each crystal mix, which for a reactive metal can take up most or all of the contact, as that may be only 11 Å thick", "the search is short and can miss the lowest arrangement, and the barriers have no image lowering or band bending", "the k-mesh is shifted to leave out the zone's centre, so states at a band's very edge aren't sampled; a negative barrier means that the Fermi level lies in the band, and its size is rough", "VASP supplied the band edges' small steps from the k-mesh to the true extrema, and the spin–orbit shift", "SiGe is an ordered crystal, which stands for the alloy with equal parts"], "electron_barrier_eV": 0.79, "hole_barrier_eV": 0.25, "hse06_band_gap_eV": 1.03, "interface_energy_J_per_m2": 0.8, "interface_energy_with_no_reservoir_J_per_m2": 0.92, "values_are": "means over the cells", "cells_without_a_result": 0, "barrier_standard_error_eV": 0.14, "barrier_standard_error_is": "from the 0.14 eV by which such a contact's cells usually scatter", "chemical_potentials_against_the_elements_eV": {"Si": 0.01, "Ge": 0.01, "Pd": -0.53, "As": -0.26}, "cells": [{"contact_face": "(100)", "contact_strains_percent": [2.8, 2.8], "area_angstrom2": 76.9, "formula": "As48Ge45Pd26Si40", "electron_barrier_eV": 0.79, "hole_barrier_eV": 0.25, "interface_energy_J_per_m2": 0.8, "k_mesh": [4, 4, 1], "largest_force_eV_per_angstrom": 0.069, "relaxation_settled": true, "thickest_mixed_layer_angstrom": 0.5, "contact_atoms": 74, "contact_atoms_over_3.6_angstrom_from_the_semiconductors": 50, "structure_from_the_learned_potential": {"lattice_angstrom": [[3.921, 7.841, 0.0], [-7.841, 3.921, 0.0], [-0.003, -3.744, 42.281]], "species": ["As", "As", "As", "As", "As", "As", "As", "As", "Pd", "Pd", "Pd", "Pd", "As", "As", "As", "As", "Ge", "Ge", "Pd", "Ge", "Ge", "Ge", "Si", "Si", "Si", "Si", "Si", "Ge", "Ge", "Ge", "Ge", "Ge", "Si", "Si", "Si", "Si", "Si", "Ge", "Ge", "Ge", "Ge", "Ge", "Si", "Si", "Si", "Si", "Si", "Ge", "Ge", "Ge", "Ge", "Ge", "Si", "Si", "Si", "Si", "Si", "Ge", "Ge", "Ge", "Ge", "Ge", "Si", "Si", "Si", "Si", "Si", "Ge", "Ge", "Ge", "Ge", "Ge", "Si", "Si", "Si", "Si", "Si", "Ge", "Ge", "Ge", "Ge", "Ge", "Si", "Si", "Si", "Si", "Si", "Ge", "Ge", "Ge", "Ge", "Ge", "Si", "Si", "Si", "Si", "Si", "Pd", "Ge", "Ge", "Ge", "Ge", "Ge", "As", "As", "As", "As", "Pd", "Pd", "Pd", "Pd", "As", "As", "As", "As", "As", "As", "As", "As", "Pd", "Pd", "Pd", "Pd", "As", "As", "As", "As", "As", "As", "As", "As", "Pd", "Pd", "Pd", "Pd", "As", "As", "As", "As", "As", "As", "As", "As", "Pd", "Pd", "Pd", "Pd", "As", "As", "As", "As", "As", "As", "As", "As", "Pd", "Pd", "Pd", "Pd"], "cartesian_positions_angstrom": [[0.599, 7.735, -15.422], [-1.93, 10.164, -15.316], [0.018, 4.235, -15.276], [-5.247, 5.744, -15.277], [-4.893, 9.2, -13.751], [-0.396, 0.868, -13.683], [-2.311, 6.691, -13.529], [-2.872, 3.296, -13.515], [1.547, 7.259, -13.151], [-2.486, 9.198, -13.016], [-4.357, 5.303, -12.885], [-0.367, 3.256, -12.856], [0.011, 9.171, -12.529], [-0.301, 5.762, -12.398], [-5.768, 7.338, -12.428], [-6.42, 3.842, -12.347], [-3.865, 8.247, -11.034], [0.004, 1.689, -10.581], [-3.843, 10.581, -10.511], [-3.872, 5.832, -10.431], [-0.009, 9.08, -10.123], [-0.038, 6.54, -10.105], [2.115, 5.996, -9.138], [-5.902, 5.895, -9.108], [-2.064, 9.806, -9.07], [-1.881, 1.841, -9.038], [-2.0, 5.89, -8.935], [1.947, 3.976, -7.74], [-5.849, 3.942, -7.668], [-1.938, 3.861, -7.666], [-2.061, 7.879, -7.576], [2.02, 7.81, -7.558], [-0.017, 7.846, -6.254], [-3.9, 3.912, -6.259], [-4.004, 7.848, -6.229], [0.056, -0.002, -6.222], [0.023, 3.923, -6.276], [-3.921, 1.96, -4.852], [-3.921, 5.881, -4.852], [-3.921, 9.802, -4.852], [0.0, 1.96, -4.852], [0.0, 5.881, -4.852], [1.96, 5.881, -3.465], [-1.96, 1.96, -3.465], [-1.96, 5.881, -3.465], [-1.96, 9.802, -3.465], [-5.881, 5.881, -3.465], [1.96, 7.841, -2.079], [-1.96, 3.921, -2.079], [-1.96, 7.841, -2.079], [-5.881, 3.921, -2.079], [1.96, 3.921, -2.079], [-3.921, 7.841, -0.693], [0.0, 0.0, -0.693], [0.0, 3.921, -0.693], [0.0, 7.841, -0.693], [-3.921, 3.921, -0.693], [-3.921, 9.802, 0.693], [0.0, 1.96, 0.693], [0.0, 5.881, 0.693], [-3.921, 1.96, 0.693], [-3.921, 5.881, 0.693], [-1.96, 5.881, 2.079], [-1.96, 9.802, 2.079], [-5.881, 5.881, 2.079], [1.96, 5.881, 2.079], [-1.96, 1.96, 2.079], [-1.96, 7.841, 3.465], [-5.881, 3.921, 3.465], [1.96, 3.921, 3.465], [1.96, 7.841, 3.465], [-1.96, 3.921, 3.465], [0.0, 3.921, 4.852], [0.0, 7.841, 4.852], [-3.921, 3.921, 4.852], [-3.921, 7.841, 4.852], [0.0, 0.0, 4.852], [0.014, 5.877, 6.26], [-3.927, 1.956, 6.252], [-3.93, 5.877, 6.226], [-3.933, 9.81, 6.251], [0.018, 1.956, 6.237], [-1.98, 5.818, 7.607], [-1.941, 1.891, 7.614], [-5.867, 5.944, 7.642], [-1.982, 9.842, 7.648], [1.972, 5.889, 7.69], [-2.021, 7.801, 8.928], [-1.92, 3.824, 8.99], [-5.869, 4.017, 9.036], [1.965, 3.939, 9.119], [1.986, 7.84, 9.109], [-0.11, 7.812, 10.326], [-3.87, 3.859, 10.404], [-3.861, 7.868, 10.513], [0.062, 0.152, 10.529], [-0.02, 3.929, 10.517], [-5.411, 6.407, 11.688], [-0.647, 9.731, 11.648], [-2.95, 5.655, 11.719], [-3.303, 9.894, 11.728], [-0.373, 5.954, 11.818], [-0.043, 2.075, 12.059], [0.464, 8.972, 13.724], [3.107, 6.314, 13.763], [-2.945, 4.508, 13.901], [-5.284, 6.877, 14.025], [0.495, 6.422, 14.184], [-1.372, 2.489, 14.254], [-5.332, 4.48, 14.575], [-3.363, 8.369, 14.585], [0.042, 0.456, 14.955], [0.557, 3.975, 14.982], [-1.904, 6.382, 15.053], [-1.367, 9.845, 15.073], [0.996, 7.353, 16.602], [-2.313, 2.972, 16.653], [-4.319, 8.893, 16.828], [-4.868, 5.435, 16.842], [1.488, 3.538, 17.373], [-0.415, 9.384, 17.348], [3.47, 7.448, 17.337], [-2.369, 5.469, 17.378], [-0.511, 2.076, 18.013], [-2.432, 7.952, 18.061], [-5.812, 3.547, 18.045], [0.092, 5.568, 18.011], [0.489, 8.942, 19.672], [-5.411, 6.987, 19.687], [3.02, 6.535, 19.674], [-2.848, 4.558, 19.687], [0.547, 6.465, 20.34], [-5.336, 4.492, 20.344], [-3.375, 8.42, 20.349], [-1.416, 2.535, 20.344], [0.026, 0.512, 21.012], [-1.933, 6.388, 21.014], [-1.34, 9.848, 21.012], [0.599, 3.978, 21.014], [1.008, 7.37, 22.664], [-4.874, 5.406, 22.658], [-4.29, 8.875, 22.66], [-2.325, 2.991, 22.67], [1.525, 3.521, 23.324], [-0.427, 9.396, 23.332], [3.483, 7.437, 23.33], [-2.39, 5.478, 23.335], [-0.504, 2.078, 24.013], [-2.453, 7.967, 23.985], [-5.799, 3.573, 23.975], [0.087, 5.555, 24.014], [0.49, 8.944, 25.661], [-5.374, 6.971, 25.609], [3.026, 6.53, 25.658], [-2.845, 4.566, 25.649], [0.561, 6.486, 26.346], [-5.336, 4.48, 26.269], [-3.366, 8.431, 26.296], [-1.423, 2.531, 26.349]]}, "structure_relaxed_in_r2scan": {"lattice_angstrom": [[3.921, 7.841, 0.0], [-7.841, 3.921, 0.0], [0.002, -3.766, 42.224]], "species": ["As", "As", "As", "As", "As", "As", "As", "As", "Pd", "Pd", "Pd", "Pd", "As", "As", "As", "As", "Ge", "Ge", "Pd", "Ge", "Ge", "Ge", "Si", "Si", "Si", "Si", "Si", "Ge", "Ge", "Ge", "Ge", "Ge", "Si", "Si", "Si", "Si", "Si", "Ge", "Ge", "Ge", "Ge", "Ge", "Si", "Si", "Si", "Si", "Si", "Ge", "Ge", "Ge", "Ge", "Ge", "Si", "Si", "Si", "Si", "Si", "Ge", "Ge", "Ge", "Ge", "Ge", "Si", "Si", "Si", "Si", "Si", "Ge", "Ge", "Ge", "Ge", "Ge", "Si", "Si", "Si", "Si", "Si", "Ge", "Ge", "Ge", "Ge", "Ge", "Si", "Si", "Si", "Si", "Si", "Ge", "Ge", "Ge", "Ge", "Ge", "Si", "Si", "Si", "Si", "Si", "Pd", "Ge", "Ge", "Ge", "Ge", "Ge", "As", "As", "As", "As", "Pd", "Pd", "Pd", "Pd", "As", "As", "As", "As", "As", "As", "As", "As", "Pd", "Pd", "Pd", "Pd", "As", "As", "As", "As", "As", "As", "As", "As", "Pd", "Pd", "Pd", "Pd", "As", "As", "As", "As", "As", "As", "As", "As", "Pd", "Pd", "Pd", "Pd", "As", "As", "As", "As", "As", "As", "As", "As", "Pd", "Pd", "Pd", "Pd"], "cartesian_positions_angstrom": [[0.583, 7.765, -15.388], [-1.95, 10.212, -15.298], [0.005, 4.264, -15.274], [-5.254, 5.798, -15.266], [-4.915, 9.219, -13.751], [-0.377, 0.879, -13.647], [-2.313, 6.733, -13.525], [-2.895, 3.324, -13.498], [1.545, 7.285, -13.128], [-2.503, 9.228, -13.005], [-4.361, 5.36, -12.887], [-0.389, 3.283, -12.891], [0.0, 9.195, -12.517], [-0.315, 5.77, -12.397], [-5.777, 7.393, -12.409], [-6.409, 3.89, -12.281], [-3.837, 8.189, -11.023], [-0.019, 1.758, -10.598], [-3.828, 10.521, -10.528], [-3.825, 5.807, -10.396], [-0.015, 9.073, -10.116], [-0.002, 6.52, -10.089], [2.14, 5.986, -9.095], [-5.901, 5.9, -9.114], [-2.069, 9.787, -9.045], [-1.892, 1.849, -9.022], [-1.961, 5.844, -8.903], [1.958, 3.965, -7.729], [-5.87, 3.943, -7.676], [-1.931, 3.839, -7.636], [-2.062, 7.859, -7.575], [2.021, 7.815, -7.546], [-0.015, 7.844, -6.246], [-3.908, 3.909, -6.259], [-3.996, 7.841, -6.22], [0.055, -0.001, -6.211], [0.027, 3.918, -6.263], [-3.921, 1.96, -4.852], [-3.921, 5.881, -4.852], [-3.921, 9.802, -4.852], [0.0, 1.96, -4.852], [0.0, 5.881, -4.852], [1.96, 5.881, -3.465], [-1.96, 1.96, -3.465], [-1.96, 5.881, -3.465], [-1.96, 9.802, -3.465], [-5.881, 5.881, -3.465], [1.96, 7.841, -2.079], [-1.96, 3.921, -2.079], [-1.96, 7.841, -2.079], [-5.881, 3.921, -2.079], [1.96, 3.921, -2.079], [-3.921, 7.841, -0.693], [0.0, 0.0, -0.693], [0.0, 3.921, -0.693], [0.0, 7.841, -0.693], [-3.921, 3.921, -0.693], [-3.921, 9.802, 0.693], [0.0, 1.96, 0.693], [0.0, 5.881, 0.693], [-3.921, 1.96, 0.693], [-3.921, 5.881, 0.693], [-1.96, 5.881, 2.079], [-1.96, 9.802, 2.079], [-5.881, 5.881, 2.079], [1.96, 5.881, 2.079], [-1.96, 1.96, 2.079], [-1.96, 7.841, 3.465], [-5.881, 3.921, 3.465], [1.96, 3.921, 3.465], [1.96, 7.841, 3.465], [-1.96, 3.921, 3.465], [0.0, 3.921, 4.852], [0.0, 7.841, 4.852], [-3.921, 3.921, 4.852], [-3.921, 7.841, 4.852], [0.0, 0.0, 4.852], [0.009, 5.875, 6.262], [-3.926, 1.958, 6.255], [-3.931, 5.878, 6.217], [-3.937, 9.81, 6.253], [0.017, 1.956, 6.231], [-1.99, 5.815, 7.598], [-1.933, 1.893, 7.609], [-5.867, 5.94, 7.627], [-1.984, 9.837, 7.647], [1.967, 5.895, 7.692], [-2.026, 7.793, 8.917], [-1.931, 3.824, 8.976], [-5.877, 4.019, 9.03], [1.96, 3.933, 9.113], [1.977, 7.846, 9.11], [-0.117, 7.823, 10.318], [-3.874, 3.859, 10.386], [-3.85, 7.874, 10.505], [0.047, 0.153, 10.521], [-0.045, 3.95, 10.506], [-5.41, 6.431, 11.658], [-0.641, 9.74, 11.639], [-2.958, 5.673, 11.69], [-3.294, 9.889, 11.718], [-0.398, 5.964, 11.811], [-0.041, 2.101, 12.047], [0.476, 8.952, 13.712], [3.1, 6.315, 13.773], [-2.926, 4.497, 13.856], [-5.311, 6.873, 13.992], [0.487, 6.418, 14.208], [-1.362, 2.492, 14.281], [-5.331, 4.473, 14.587], [-3.35, 8.37, 14.57], [0.034, 0.457, 14.989], [0.554, 3.975, 14.997], [-1.909, 6.357, 15.047], [-1.34, 9.835, 15.08], [0.987, 7.354, 16.614], [-2.301, 2.965, 16.669], [-4.313, 8.887, 16.804], [-4.87, 5.432, 16.827], [1.493, 3.537, 17.373], [-0.411, 9.373, 17.352], [3.465, 7.44, 17.346], [-2.364, 5.455, 17.368], [-0.5, 2.061, 18.028], [-2.432, 7.936, 18.046], [-5.805, 3.538, 18.036], [0.099, 5.555, 18.021], [0.486, 8.942, 19.669], [-5.414, 7.002, 19.687], [3.011, 6.545, 19.679], [-2.85, 4.557, 19.672], [0.54, 6.479, 20.34], [-5.338, 4.51, 20.329], [-3.387, 8.433, 20.34], [-1.423, 2.543, 20.34], [0.021, 0.532, 21.006], [-1.941, 6.406, 20.992], [-1.35, 9.864, 20.997], [0.584, 3.998, 21.004], [0.999, 7.392, 22.651], [-4.879, 5.431, 22.637], [-4.299, 8.893, 22.647], [-2.332, 3.01, 22.655], [1.519, 3.535, 23.303], [-0.44, 9.413, 23.308], [3.48, 7.448, 23.307], [-2.395, 5.493, 23.307], [-0.505, 2.082, 23.986], [-2.451, 7.97, 23.963], [-5.8, 3.582, 23.946], [0.081, 5.559, 23.989], [0.483, 8.944, 25.635], [-5.376, 6.982, 25.584], [3.02, 6.524, 25.614], [-2.849, 4.57, 25.621], [0.547, 6.488, 26.318], [-5.339, 4.499, 26.228], [-3.37, 8.443, 26.266], [-1.42, 2.53, 26.305]]}}], "notes_on_the_results": {"notes": ["the search could add or remove atoms at the chemical potentials given, as if from a reservoir, and the interface energy includes what that gained; had the two crystals been their only source, with pure elements left over, the same cells would give 0.92 J/m², or less if those elements reacted in turn"]}, "run_times": ["structure search with the learned potential PET-MAD (159 atoms): 963 s on 16 vCPUs (AMD EPYC).", "r²SCAN relaxation in our DFT code (159 atoms): 525 s on 16 vCPUs (Intel Xeon).", "r²SCAN single point in our DFT code (159 atoms): 355 s on 60 vCPUs (AMD EPYC)."]}